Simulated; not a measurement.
{"formula": "RbOs2O6", "space_group": "Fd-3m", "property": "sound speeds, the Debye temperature, and rough estimates of the thermal conductivity", "method": {"name": "Christoffel's equation for sound, starting from the crystal as relaxed in r²SCAN", "program": "dft", "run_in": "r²SCAN", "by_quantity": ["Debye temperature, longitudinal speed of sound, transverse speed of sound: r²SCAN, from the elastic constants"], "in_general": "The elastic constants, from strained cells in the ground state's own method, give the speeds and the Debye temperature. Cahill's model gives the conductivity of a glass, and Slack's formula a rough one for the crystal, with no scattering calculated and the anharmonicity guessed from Poisson's ratio. In our test on 51 measured crystals, with r²SCAN's elastic constants, Slack's was typically off by a factor of 2.6, either way. The ground state's own program gives the stresses. Our own scripts fit the elastic constants to them, and apply the published formulas.", "caveats": ["The ground state's runs didn't search the filling of the open d or f shell, so a state of lower energy, perhaps with a gap, may have been missed."]}, "structure": {"origin_choice": 2, "cell": {"a": 10.113}, "sites": [["Rb", "8a", 0.125, 0.125, 0.125], ["Os", "16d", 0.5, 0.5, 0.5], ["O", "48f", 0.434, 0.125, 0.125]], "relaxed_in": "r²SCAN", "starting_structure": "a measured one from the Crystallography Open Database"}, "values": {"longitudinal_sound_speed_of_a_polycrystal_in_km/s": 5.88, "shear_sound_speed_of_a_polycrystal_in_km/s": 3.43, "Debye_mean_of_the_sound_speeds_in_km/s": 3.8, "highest_sound_speed_in_any_direction_in_km/s": 6.02, "lowest_sound_speed_in_any_direction_in_km/s": 3.18, "acoustic_impedance_of_a_polycrystal_in_MRayl": 42.5, "Debye_temperature_from_the_elastic_constants_in_K": 466, "least_lattice_thermal_conductivity_at_300_K_by_Cahill's_model_in_W/(m_K)": 1.04, "lattice_thermal_conductivity_at_300_K_by_Slack's_formula_in_W/(m_K)": null}, "notes_on_the_results": {"notes": ["Sound, from the elastic constants by the DFT code's r²SCAN: in a polycrystal 5.88 km/s lengthwise and 3.43 in shear, from a bulk modulus of 137 GPa, a shear modulus of 85.0 GPa and a density of 7.22 g/cm³. Its acoustic impedance is 42.5 MRayl.", "The three waves' speeds in km/s are 5.69, 3.61 and 3.61 along a. Over all directions they range from 3.18 to 6.02.", "Debye temperature: 466 K, from a mean speed of 3.80 km/s, which is over the single crystal's directions and weights the slowest waves most.", "Cahill's model gives 1.04 W/(m K) at 300 K for the conductivity that its lattice would have as a glass, which is roughly the least that it could have.", "In r²SCAN it is a metal, whose electrons carry and scatter heat, so Slack's estimate is left out."]}, "run_times": {"this_calculation": ["r²SCAN relaxation in a fixed cell for the elastic constants, 5 runs (36 atoms, 567 k-points, spin-polarised): from 4.9 min (3 steps) to 2.6 h (12 steps) on 16 vCPUs, summing to 5.2 h."]}}